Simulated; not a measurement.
{"formula": "Y3Ni6Ga2", "space_group": "Im-3m", "property": "optical response and colour of a metal", "method": {"name": "r²SCAN", "program": "dft", "known_error": "In our tests on 21 metals, its reflectance near 633 nm missed the measured one by 4 percentage points in the median, but by 19 to 28 in copper, TiN and AuAl₂, and in an earlier test by 38 in VN."}, "notes": ["The spectrum is that of independent particles, without local fields or spin–orbit coupling. The free electrons' damping isn't calculated, but taken as 0.1 eV. The transitions between bands are smeared by 0.1 eV, and their lifetimes, which would smooth peaks and dips, are left out.", "A reflectance is a flat surface's at normal incidence, and the colour is that of its mirror reflection in daylight. They and ε are means over polarisations. The film is free-standing and has that mean ε, and the sunlight is AM1.5G. The sphere is far smaller than the wavelength, and a value for a range is a mean over photon energy.", "The lowest plasmon is taken as the first energy at which ε₁ rises through zero with an ε₂ under 2, or under 5 if that zero is sharp. The strongest peak of energy loss can lie far higher. Over 8 eV ε₁ often grazes zero, so the plasmon can be many eV wide, and another zero could have counted. Its energy hasn't been tested against measurement."], "values": {"unscreened_plasma_energy_of_free_electrons_eV": 2.19, "lowest_plasmon_eV": 14.21, "interband_onset_eV": null, "reflectance_percent": {"450 nm": 50, "550 nm": 65, "633 nm": 69, "650 nm": 70}, "permittivity_at_633_nm": {"ε1": -14, "ε2": 25}, "interband_ε2": {"0.5 eV": 99, "0.75 eV": 62, "1 eV": 32, "1.25 eV": 24, "1.5 eV": 30, "2 eV": 23, "3 eV": 11, "5 eV": 6.9}, "plasmonic_quality_−ε1/ε2_at_633_nm": 0.56, "colour_CIELAB": {"L*": 84, "a*": -3, "b*": 13, "C*": 13}, "sunlight_absorbed_by_an_opaque_piece_percent": 38, "daylight_through_a_10_nm_film_percent": 23, "absorption_of_a_small_sphere_in_water_um2_per_um3": {"400 to 700 nm": 19, "700 to 1350 nm": 4.2}, "mean_interband_ε2_from_800_to_2500_nm": 45}, "structure": {"cell": {"a": 8.85}, "sites": [["Y", "12e", 0.2929, 0, 0], ["Ni", "24h", 0, 0.3349, 0.3349], ["Ga", "8c", 0.25, 0.25, 0.25]], "relaxed_in": "r²SCAN", "starting_structure": "a calculated one from the Materials Project"}, "ground_state": {"method": "r²SCAN", "program": "dft", "energy_above_hull_meV_per_atom": 0, "magnetic_order": "none"}, "notes_on_the_results": {"notes": ["The mean ε₁ first rises through zero at 0.30 eV, but with an ε₂ of 101 that is too damped to count as a plasmon. The lowest zero that is sharp, or has little loss, is the plasmon at 14.21 eV.", "Up to 8 eV, the mean ε₂ of the transitions between bands has local peaks of 46 at 1.7 eV and 4.8 at 6.6 eV. It is already over 1 at 0.3 eV, the lowest energy that is looked at, so no onset is given. A clear window, in which it stays under 1 just above the plasmon, is looked for only where the plasmon lies under 5 eV.", "Between 0.5 and 5 eV, a small sphere of it in water absorbs with its most prominent peak at 4.48 eV, where its cross-section for each volume is 78 μm² per μm³ and ε is −1.9 + 5.8i. The sphere's plasmon needs ε₁ near −3.5 and a small ε₂."]}, "run_times": {"this_property": ["r²SCAN single point with independent-particle optics (22 atoms, 6×6×6 k-mesh, 194 empty bands): 27 min on 4 vCPUs (AMD EPYC)."]}}